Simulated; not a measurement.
{"formula": "BiMgO2F", "space_group": "P4mm", "property": "relaxed structure and formation energy", "method": {"name": "r²SCAN+rVV10", "program": "dft", "known_error": "On layered crystals in our tests, it missed measured formation enthalpies by 0.08 eV per atom and volumes by 1.9% on average. Its competing phases and elements may have used any of our builds. Put on one zero, their energies agreed within 0.13 meV per atom in nine of ten, but about one magnetic run in fifty ended in another state."}, "notes": ["A learned potential took the relaxation's first steps, and DFT finished it. No distortion of lower symmetry was looked for, except any that an order of spins or orbitals brings, so the crystal may be unstable against one.", "The values with spin–orbit coupling rest on a further run, with no atom moved. All the others leave it out. In our tests on four compounds of Pb, formation energies lay 0.12 eV per atom below measured enthalpies on average without the coupling, and 0.03 below with it.", "The hull is built from a list of measured and predicted phases of these elements, in the same method. Most of those were relaxed by a learned potential and then loosely by DFT, which in a few left the potential's cell as it was.", "Without spin–orbit coupling, which lowers free atoms of Tl, Pb, Bi and Po, the cohesive energy is too high.", "Our list of phases has no other structure of this formula, so none was compared.", "Without spin–orbit coupling, a wide gap in r²SCAN+rVV10 of an oxide of Bi is typically within about 10% of the measured edge of absorption.", "With spin–orbit coupling a gap in r²SCAN+rVV10 is usually too narrow, so it needn't be nearer the real one than the gap without."], "structure": {"cell": {"a": 3.834, "c": 4.713}, "sites": [["Bi", "1a", 0, 0, 0], ["Mg", "1b", 0.5, 0.5, 0.3737], ["O", "2c", 0.5, 0, 0.2426], ["F", "1b", 0.5, 0.5, 0.777]], "relaxed_in": "r²SCAN+rVV10", "before_relaxation": {"source": "a calculated one from the Open Quantum Materials Database", "space_group": "P4mm", "cell": {"a": 3.85, "c": 4.459}, "sites": [["Bi", "1a", 0, 0, 0], ["Mg", "1b", 0.5, 0.5, 0.38], ["O", "2c", 0.5, 0, 0.2626], ["F", "1b", 0.5, 0.5, 0.8059]]}}, "values": {"formation_energy_eV_per_atom": -2.431, "energy_above_hull_meV_per_atom": 9, "cohesive_energy_eV_per_atom": 4.62, "band_gap_eV": 2.67, "gap_is_direct": false, "least_direct_gap_eV": 3.11, "density_g_per_cm3": 6.81, "volume_Å3_per_atom": 13.86, "magnetic_order": "none", "formation_energy_with_spin_orbit_eV_per_atom": -2.346, "band_gap_with_spin_orbit_eV": 2.42, "least_direct_gap_with_spin_orbit_eV": 2.77, "dimensions_of_bonding": 3, "is_polar": true, "nearest_neighbours_Å": {"Mg–F": 1.9, "Mg–O": 2.01, "Bi–O": 2.23}, "neighbours": {"Bi": "4 O at 2.23 Å and 4 F at 2.91 Å", "Mg": "1 F at 1.90 Å and 4 O at 2.01 Å [MgFO₄ square pyramid]", "O": "2 Mg at 2.01 Å (144° apart) and 2 Bi at 2.23 Å", "F": "1 Mg at 1.90 Å and 4 Bi at 2.91 Å"}, "shortest_distances_of_other_pairs_Å": {"Bi–Mg": 3.23, "Bi–Bi": 3.83, "Mg–Mg": 3.83}, "lowest_mixture_of_other_formulas": [{"formula": "Bi2O3", "space_group": "P2_1/c", "share_of_atoms": 0.5, "formation_energy_eV_per_atom": -1.346, "structure_is_from": "the Materials Project"}, {"formula": "MgF2", "space_group": "P4_2/mnm", "share_of_atoms": 0.3, "formation_energy_eV_per_atom": -3.872, "structure_is_from": "the Materials Project"}, {"formula": "MgO", "space_group": "Fm-3m", "share_of_atoms": 0.2, "formation_energy_eV_per_atom": -3.026, "structure_is_from": "the Materials Project"}], "energy_above_that_mixture_meV_per_atom": 9}, "notes_on_the_results": {"notes": ["Through its 4 O and 4 F, Bi shares faces with 4 Bi, edges with 4 Mg, and corners with 4 Bi and 4 Mg. Through its 4 O and 1 F, Mg shares edges with 4 Bi, and corners with 4 Bi and 4 Mg (Mg–O–Mg 144°).", "The strongest bonds, judged by their lengths, form layers, but the longer bonds between those, of which the shortest is Mg–F at 2.81 Å, add up to enough for the network to count as three-dimensional. They wouldn't if all were about 0.1 Å longer, so calling it three-dimensional says little about how firmly the layers hold.", "The formation energy is relative to rhombohedral Bi, hcp Mg, O₂ molecules and F₂ molecules.", "No moments survive from a start with parallel spins.", "The band gap is indirect, from R to Z. The least direct gap lies at a point near k = (0.05, 0, 0.5). Here k is in the reciprocal axes of the conventional cell."]}, "run_times": {"relaxation_and_ground_state": ["The learned potential PET-MAD, first guess at the structure, which DFT may not use (5 atoms): 10 s on 4 vCPUs (AMD EPYC).", "r²SCAN+rVV10 single point, 2 runs (5 atoms): 4 s (5×5×5 k-mesh) and 8 s (150 k-points, spin-polarised) on 4 vCPUs (AMD EPYC).", "r²SCAN+rVV10 relaxation, 2 runs (5 atoms): 10 s (512 k-points, 2 steps) and 13 s (150 k-points, 8 steps) on 4 vCPUs (AMD EPYC).", "r²SCAN+rVV10 single point with band energies, 4 runs (5 atoms, 150 k-points): from 6 s (bands at 34 k-points) to 8 s (bands at 97 k-points) on 4 vCPUs (AMD EPYC), summing to 27 s.", "r²SCAN+rVV10+SOC single point with band energies (5 atoms, 5×5×5 k-mesh, bands at 12 k-points): 8 s on 4 vCPUs (AMD EPYC).", "r²SCAN+rVV10+SOC single point with band energies (5 atoms, 5×5×5 k-mesh, with a search for the band edges over many further k-points): 5 s on 16 vCPUs (AMD EPYC).", "Together these used 6.7 vCPU-minutes."]}}